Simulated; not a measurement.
{"formula": "YCu3P2", "space_group": "P-3m1", "property": "band gap", "method": {"name": "HSE06, without phonons or spin–orbit coupling", "program": "dft", "known_error": "In our tests HSE06 closed several narrow gaps, of up to 0.3 eV, and an optical one of 0.75 eV. A zero can also be false where the real crystal has a lower symmetry."}, "structure": {"cell": {"a": 3.955, "c": 6.593}, "sites": [["Y", "1a", 0, 0, 0], ["Cu", "1b", 0, 0, 0.5], ["Cu", "2d", "1/3", "2/3", 0.3392], ["P", "2d", "1/3", "2/3", 0.7412]], "relaxed_in": "r²SCAN", "starting_structure": "a calculated one from the Open Quantum Materials Database"}, "values": {"band_gap_eV": 0.0}, "ground_state": {"method": "r²SCAN", "program": "dft", "energy_above_hull_meV_per_atom": 54, "band_gap_eV": 0.0, "magnetic_order": "none"}, "notes_on_the_results": {"notes": ["The valence and conduction bands overlap, by at least 0.30 eV."]}, "run_times": {"this_property": ["HSE06 single point with band energies (6 atoms, 196 k-points, bands at 1 k-point): 13 s on 16 vCPUs (AMD EPYC)."]}}